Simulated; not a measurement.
{"formula": "Ca2ZrO4", "space_group": "Pbam", "property": "refractive index and optical absorption", "method": {"name": "r²SCAN by independent particles, moved to HSE06's gap, without excitons, local fields, phonons or spin–orbit coupling", "program": "dft", "known_error": "In our tests on 54 crystals with direct gaps over 1.2 eV, it missed the refractive index measured below the gap by 3% on average, while Abbe numbers were about a quarter too high, and absorption near the edge was often only half the measured."}, "notes": ["The remaining notes are on the crystal's structure and ground state.", "The gap in r²SCAN is typically 20 to 30% too narrow, by our tests."], "caution": "The crystal's structure or ground state is in some doubt; see the notes after the results.", "values": {"refractive_index_at_long_wavelengths": 1.91, "electronic_permittivity": 3.66, "refractive_index_at_589_nm": 1.94, "refractive_index_at_589_nm_by_polarisation": {"along a": 1.93, "along b": 1.93, "along c": 1.97}, "birefringence_at_long_wavelengths": 0.042, "birefringence_at_589_nm": 0.046, "abbe_number": 43, "onset_of_direct_absorption_at_1_per_μm_eV": 5.86, "onset_above_band_gap_eV": 0.39, "onset_of_direct_absorption_at_10_per_μm_eV": 6.36, "direct_absorption_at_589_nm_per_μm": 0, "efficiency_of_an_ideal_solar_cell_0.5_μm_thick_by_direct_absorption_percent": 0.0}, "structure": {"cell": {"a": 5.716, "b": 9.854, "c": 3.289}, "sites": [["Ca", "4g", 0.0667, 0.3197, 0], ["Zr", "2b", 0, 0, 0.5], ["O", "4g", 0.2293, 0.0439, 0], ["O", "4h", 0.1389, 0.8055, 0.5]], "relaxed_in": "r²SCAN", "starting_structure": "a calculated one from the Open Quantum Materials Database"}, "ground_state": {"method": "r²SCAN", "program": "dft", "energy_above_hull_meV_per_atom": 0, "magnetic_order": "none"}, "notes_on_the_results": {"notes": ["Every transition is moved up by 1.10 eV, which makes the least direct gap 5.47 eV, as in HSE06. That is also its band gap.", "The transition across r²SCAN's least direct gap, at Γ, is weak: its Kane energy 2|p|²/m is 0.09 eV, as a mean over polarisations (0.00 along a, 0.27 along b and 0.00 along c). The first transition at that point whose mean Kane energy is 1 eV or more lies 0.94 eV higher.", "Direct absorption that is under 1 per μm, but can still matter in a thick piece, begins at the least direct gap of 5.47 eV.", "The polarisations' onsets lie close together: their spread, from where one reaches 1 per μm to where all do, is 0.07 eV.", "Up to 12 eV, the mean ε₂, smoothed, has peaks of 5.0 at 7.4 eV, 4.9 at 9.2 eV and 6.4 at 11.3 eV.", "The onsets share the error of HSE06's gap. In our tests on crystals other than halides to which it gave 4 to 6 eV, HSE06 missed 14 measured band gaps by 0.4 eV on average, nearly always too narrow, and 28 edges of absorption by as much, either way.", "The remaining notes are on the crystal's structure and ground state.", "Learned potentials relaxed some other structures of this formula and put them higher, and DFT didn't calculate them, so one may still be lower."]}, "run_times": {"this_property": ["HSE06 single point with band energies (14 atoms, 30 k-points, bands at 1 k-point): 23 s on 16 vCPUs (AMD EPYC).", "r²SCAN single point with independent-particle optics, 2 runs (14 atoms, 135 k-points): 10 s (1 k-point for the optics, 55 empty bands) and 2.3 min (71 empty bands) on 4 vCPUs (AMD EPYC).", "Together these used 16 vCPU-minutes."]}}